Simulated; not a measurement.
{"material": "I4/mcm CuAl₂(110) on Pnma MoGe₂(100)", "family": "joints between two conductors", "design": {"substrate": "MoGe2", "film": "CuAl2", "fit": 1}, "method": "One abrupt interface between two stoichiometric slabs in vacuum, at 0 K, with the film strained to the substrate. Indices are on the axes of each space group's standard setting. Each crystal was relaxed beforehand in r²SCAN+rVV10 in VASP. The learned potential PET-MAD ranked its faces and endings, and with D3 chose the arrangement, and but for magnetic metals and some other magnets set the film's thinning and inner displacements and each slab's far face, which DFT holds as they are. r²SCAN+rVV10 in our DFT code (PAW, 480 eV, dipole correction) relaxed up to 6 Å on each side of the interface, and the same atoms of each slab alone, for up to three pairs of endings. The values are those of the pair with the highest work of separation less the cost of its two cuts, which is the potential's less what the bare slabs gain in DFT.", "check_against_measurements": {"summary": "The works were compared with published values for 30 pairs. The 6 pairs of solid elements, whose values rest on estimated surface energies, were 0.27 J/m² off (root mean square), but the 24 of a metal on a carbide, nitride or boride, mostly measured as liquid drops and then raised by 28% (the median by which the solid metals' calculated surface energies exceed their liquids' measured surface tensions), were 1.3 J/m² too high on average, and their differences hardly beat predicting none (1.15 against 1.26 J/m²). The work functions of 41 faces, nearly all of elements, were 0.31 eV off, and 0.11 eV too low on average. Works between other compounds, and the distance, are unchecked. About a fifth of the library was added after this comparison: most of its magnets, ordered alloys and semimetals, every crystal of over 24 atoms, and those with Pr, Nd or a noble gas.", "properties": {"work of separation": {"bar": "missed, with an error in a change of 1.18 J/m², against a bar of 0.45 and 1.44 for predicting no change", "least_change_taken_as_resolved": "1.45 J/m²"}, "contact potential": {"bar": "missed, with an error in a change of 0.41 eV, against a bar of 0.30 and 0.82 for predicting no change", "least_change_taken_as_resolved": "0.45 eV"}}}, "warnings": ["Nothing tests how far the two crystals would react in time, or whether this interface could be grown. Other faces, endings or oxygen contents can give very different values."], "substrate": {"formula": "MoGe2", "space_group": "Pnma", "lattice_lengths_A": [6.334, 3.451, 8.56], "face": "(100)", "cells_in_the_ending": 1, "outer_planes_before_relaxing": "Ge, Ge at 0.5 Å, Mo₂ at 1.2 Å, Ge at 1.9 Å", "on_the_relaxed_bare_face": "each element's outermost atom lies at a depth of 0.0 Å for Ge and 1.1 Å for Mo", "bare_work_function_eV": 4.91}, "film": {"formula": "CuAl2", "space_group": "I4/mcm", "lattice_lengths_A": [5.99, 5.99, 4.791], "face": "(110)", "cells_in_the_ending": 1, "outer_planes_before_relaxing": "Al₂, Al at 1.3 Å, Cu₂ at 2.1 Å, Al at 2.9 Å", "on_the_relaxed_bare_face": "each element's outermost atom lies at a depth of 0.0 Å for Al and 2.2 Å for Cu", "note": "The lattice lengths are the unstrained crystal's, and the bare levels the strained film's.", "bare_work_function_eV": 4.48}, "fit": "6 cells of CuAl₂(110) on 4 of MoGe₂(100), with [1-10] along [001], in 118.2 Å² and 204 atoms; the film is strained by +1.1% and −4.0% in the plane and +1.1% along its normal", "values": {"work_of_separation_J_per_m2": 2.66, "shortest_distance_across_A": 2.34, "contact_potential_eV": -0.42}, "standard_errors": {}, "definitions": {"work_of_separation_J_per_m2": "The energy to part the interface into two relaxed slabs, with the film still strained.", "shortest_distance_across_A": "The shortest distance between an atom of the substrate and one of the film.", "contact_potential_eV": "The film's work function less the substrate's, on the bare faces that join."}, "search": ["the learned potential PET-MAD, with D3's dispersion, relaxed 32 placings of 2 pairs of endings, and has a work of separation of 2.68 J/m² for this one", "MoGe₂ ends, before relaxing and in one cell of its face, in Ge, Ge at 0.5 Å, Mo₂ at 1.2 Å, Ge at 1.9 Å", "CuAl₂ ends, before relaxing and in one cell of its face, in Al₂, Al at 1.3 Å, Cu₂ at 2.1 Å, Al at 2.9 Å"], "other_endings": ["in the same DFT with CuAl₂ ending in Al, Cu₂ at 0.8 Å, Al at 1.5 Å, Al₂ at 2.9 Å, which ranks 0.37 J/m² behind: contact potential −0.55 eV and work of separation 2.29 J/m², with a bare work function of 4.35 eV for CuAl₂ and Cu–Ge nearest across (its joined cell's furthest atom, of Al, moved 0.31 Å)"], "bonding": "shortest distance across 2.34 Å (Al–Ge, the film's atom first); contacts within 1.17 times their covalent radii and 0.7 Å of both atoms' shortest: Al–Ge 15.2 per nm² at 2.34–2.81 Å, Al–Mo 11.8 per nm² at 2.62–3.04 Å", "structure": {"cell_A": [[0.0, 8.56, 0.0], [-13.805, 0.0, 0.0], [0.0, 0.0, 38.4]], "symbols": "Ge Ge Mo Mo Ge Ge Ge Ge Mo Mo Ge Ge Ge Ge Mo Mo Ge Ge Ge Ge Mo Mo Ge Ge Ge Ge Mo Mo Ge Ge Ge Ge Mo Mo Ge Ge Ge Ge Mo Mo Ge Ge Ge Ge Mo Mo Ge Ge Ge Ge Mo Mo Ge Ge Ge Ge Mo Mo Ge Ge Ge Ge Mo Mo Ge Ge Ge Ge Mo Mo Ge Ge Ge Ge Mo Mo Ge Ge Ge Ge Mo Mo Ge Ge Ge Ge Mo Mo Ge Ge Ge Ge Mo Mo Ge Ge Al Cu Cu Al Al Al Al Cu Cu Al Al Al Al Cu Cu Al Al Al Al Cu Cu Al Al Al Al Cu Cu Al Al Al Al Cu Cu Al Al Al Al Cu Cu Al Al Al Al Cu Cu Al Al Al Al Cu Cu Al Al Al Al Cu Cu Al Al Al Al Cu Cu Al Al Al Al Cu Cu Al Al Al Al Cu Cu Al Al Al Al Cu Cu Al Al Al Al Cu Cu Al Al Al Al Cu Cu Al Al Al Al Cu Cu Al Al Al Al Cu Cu Al Al Al", "substrate_atoms": 96, "positions_from_the_learned_potential_A": [[-9.49, 7.59, 7.16], [-9.5, 3.92, 7.44], [-9.49, 1.46, 8.29], [-7.77, 5.75, 8.2], [-7.76, 8.21, 8.91], [-7.77, 3.13, 9.34], [-9.49, 5.39, 10.12], [-9.49, 0.34, 10.62], [-9.49, 2.8, 11.37], [-7.76, 7.08, 11.34], [-7.77, 4.62, 12.06], [-7.77, 1.12, 12.5], [-9.49, 7.44, 13.31], [-9.49, 3.94, 13.77], [-9.49, 1.47, 14.48], [-7.77, 5.75, 14.49], [-7.76, 8.19, 15.16], [-7.77, 3.19, 15.67], [-9.48, 5.39, 16.52], [-9.52, 0.31, 16.81], [-9.5, 2.85, 17.64], [-7.76, 7.1, 17.69], [-7.77, 4.61, 18.66], [-7.76, 1.09, 18.36], [-6.04, 7.59, 7.16], [-6.04, 3.92, 7.44], [-6.04, 1.46, 8.29], [-4.32, 5.75, 8.2], [-4.31, 8.21, 8.91], [-4.31, 3.13, 9.34], [-6.04, 5.39, 10.12], [-6.04, 0.34, 10.62], [-6.04, 2.8, 11.37], [-4.31, 7.08, 11.34], [-4.31, 4.62, 12.06], [-4.31, 1.12, 12.5], [-6.04, 7.44, 13.31], [-6.04, 3.94, 13.77], [-6.04, 1.47, 14.48], [-4.32, 5.75, 14.48], [-4.28, 8.22, 15.15], [-4.31, 3.18, 15.68], [-6.05, 5.39, 16.52], [-6.01, 0.31, 16.82], [-6.03, 2.85, 17.64], [-4.32, 7.09, 17.56], [-4.12, 4.64, 18.56], [-4.52, 0.99, 18.74], [-2.58, 7.59, 7.16], [-2.59, 3.92, 7.44], [-2.59, 1.46, 8.29], [-0.87, 5.75, 8.2], [-0.86, 8.21, 8.91], [-0.86, 3.13, 9.34], [-2.59, 5.39, 10.12], [-2.59, 0.34, 10.62], [-2.59, 2.8, 11.37], [-0.86, 7.08, 11.34], [-0.86, 4.62, 12.06], [-0.86, 1.12, 12.5], [-2.59, 7.44, 13.31], [-2.59, 3.94, 13.77], [-2.58, 1.48, 14.5], [-0.86, 5.76, 14.48], [-0.86, 8.23, 15.22], [-0.86, 3.15, 15.64], [-2.61, 5.48, 16.44], [-2.6, 0.35, 16.94], [-2.58, 2.8, 17.64], [-0.86, 7.12, 17.69], [-0.86, 4.62, 18.19], [-0.86, 1.04, 18.81], [-12.94, 7.59, 7.16], [-12.95, 3.92, 7.44], [-12.94, 1.46, 8.29], [-11.22, 5.75, 8.2], [-11.21, 8.21, 8.91], [-11.22, 3.13, 9.34], [-12.94, 5.39, 10.12], [-12.94, 0.34, 10.62], [-12.94, 2.8, 11.37], [-11.22, 7.08, 11.34], [-11.22, 4.62, 12.06], [-11.22, 1.12, 12.5], [-12.94, 7.44, 13.31], [-12.94, 3.94, 13.77], [-12.95, 1.48, 14.5], [-11.21, 5.75, 14.48], [-11.25, 8.22, 15.15], [-11.22, 3.18, 15.68], [-12.92, 5.48, 16.44], [-12.93, 0.35, 16.94], [-12.95, 2.8, 17.64], [-11.21, 7.09, 17.56], [-11.41, 4.64, 18.57], [-11.01, 0.99, 18.74], [-10.07, 5.0, 31.24], [-8.91, 7.14, 30.72], [-11.21, 7.14, 30.72], [-7.76, 5.0, 29.96], [-10.06, 6.35, 28.6], [-10.06, 3.66, 28.6], [-7.76, 5.0, 27.26], [-11.22, 7.14, 26.48], [-8.91, 7.14, 26.48], [-10.06, 5.0, 25.69], [-7.77, 6.37, 24.33], [-7.77, 3.72, 24.43], [-10.12, 5.05, 23.0], [-8.93, 7.14, 22.17], [-11.22, 7.13, 22.06], [-7.77, 5.03, 21.41], [-9.88, 6.51, 19.79], [-9.89, 3.7, 20.27], [-12.37, 0.72, 31.24], [-11.21, 2.86, 30.72], [-13.52, 2.86, 30.72], [-10.07, 0.72, 29.96], [-12.37, 2.07, 28.6], [-12.36, 7.94, 28.6], [-10.06, 0.72, 27.26], [-13.52, 2.86, 26.48], [-11.22, 2.86, 26.48], [-12.37, 0.72, 25.69], [-10.08, 2.03, 24.4], [-10.07, 7.91, 24.31], [-12.33, 0.66, 23.0], [-11.22, 2.86, 22.25], [-13.51, 2.83, 22.37], [-10.11, 0.75, 21.34], [-12.53, 2.08, 20.29], [-12.51, 7.58, 19.79], [-0.86, 5.0, 31.24], [-13.51, 7.14, 30.72], [-2.01, 7.14, 30.72], [-12.37, 5.0, 29.96], [-0.86, 6.35, 28.6], [-0.86, 3.66, 28.6], [-12.37, 5.0, 27.26], [-2.01, 7.14, 26.48], [-13.52, 7.14, 26.48], [-0.86, 5.0, 25.69], [-12.37, 6.37, 24.31], [-12.36, 3.69, 24.39], [-0.86, 5.01, 23.01], [-13.5, 7.13, 22.15], [-2.03, 7.13, 22.15], [-12.32, 4.94, 21.28], [-0.86, 6.15, 20.22], [-0.88, 3.55, 20.35], [-3.16, 0.72, 31.24], [-2.01, 2.86, 30.72], [-4.31, 2.86, 30.72], [-0.86, 0.72, 29.96], [-3.16, 2.07, 28.6], [-3.16, 7.94, 28.6], [-0.86, 0.72, 27.26], [-4.31, 2.86, 26.48], [-2.01, 2.86, 26.48], [-3.16, 0.72, 25.69], [-0.86, 2.01, 24.42], [-0.86, 7.91, 24.33], [-3.2, 0.66, 23.0], [-2.02, 2.83, 22.38], [-4.32, 2.86, 22.24], [-0.86, 0.69, 21.45], [-3.0, 2.06, 20.3], [-3.01, 7.59, 19.79], [-5.46, 5.0, 31.24], [-4.31, 7.14, 30.72], [-6.61, 7.14, 30.72], [-3.16, 5.0, 29.96], [-5.46, 6.35, 28.6], [-5.46, 3.66, 28.6], [-3.16, 5.0, 27.26], [-6.61, 7.14, 26.48], [-4.31, 7.14, 26.48], [-5.46, 5.0, 25.69], [-3.16, 6.37, 24.31], [-3.17, 3.69, 24.39], [-5.42, 5.05, 23.0], [-4.31, 7.13, 22.06], [-6.6, 7.14, 22.17], [-3.22, 4.95, 21.28], [-5.64, 6.51, 19.79], [-5.64, 3.7, 20.27], [-7.76, 0.72, 31.24], [-6.61, 2.86, 30.72], [-8.91, 2.86, 30.72], [-5.46, 0.72, 29.96], [-7.76, 2.07, 28.6], [-7.76, 7.94, 28.6], [-5.46, 0.72, 27.26], [-8.91, 2.86, 26.48], [-6.61, 2.86, 26.48], [-7.76, 0.72, 25.69], [-5.45, 2.03, 24.4], [-5.46, 7.91, 24.31], [-7.77, 0.7, 23.02], [-6.6, 2.9, 22.39], [-8.93, 2.9, 22.39], [-5.43, 0.75, 21.35], [-7.77, 2.16, 20.45], [-7.76, 8.05, 20.24]], "relaxed_positions_A": [[-9.49, 7.59, 7.16], [-9.5, 3.92, 7.44], [-9.49, 1.46, 8.29], [-7.77, 5.75, 8.2], [-7.76, 8.21, 8.91], [-7.77, 3.13, 9.34], [-9.49, 5.39, 10.12], [-9.49, 0.34, 10.62], [-9.49, 2.8, 11.37], [-7.76, 7.08, 11.34], [-7.77, 4.62, 12.06], [-7.77, 1.12, 12.5], [-9.49, 7.44, 13.31], [-9.49, 3.95, 13.78], [-9.49, 1.48, 14.5], [-7.77, 5.74, 14.52], [-7.77, 8.19, 15.19], [-7.77, 3.19, 15.68], [-9.49, 5.38, 16.55], [-9.52, 0.3, 16.84], [-9.49, 2.86, 17.67], [-7.77, 7.1, 17.72], [-7.77, 4.63, 18.67], [-7.77, 1.08, 18.37], [-6.04, 7.59, 7.16], [-6.04, 3.92, 7.44], [-6.04, 1.46, 8.29], [-4.32, 5.75, 8.2], [-4.31, 8.21, 8.91], [-4.31, 3.13, 9.34], [-6.04, 5.39, 10.12], [-6.04, 0.34, 10.62], [-6.04, 2.8, 11.37], [-4.31, 7.08, 11.34], [-4.31, 4.62, 12.06], [-4.31, 1.12, 12.5], [-6.04, 7.44, 13.31], [-6.04, 3.95, 13.78], [-6.04, 1.48, 14.5], [-4.32, 5.75, 14.5], [-4.28, 8.21, 15.18], [-4.31, 3.18, 15.7], [-6.04, 5.38, 16.55], [-6.01, 0.3, 16.84], [-6.04, 2.86, 17.67], [-4.32, 7.1, 17.61], [-4.13, 4.65, 18.58], [-4.51, 1.03, 18.74], [-2.58, 7.59, 7.16], [-2.59, 3.92, 7.44], [-2.59, 1.46, 8.29], [-0.87, 5.75, 8.2], [-0.86, 8.21, 8.91], [-0.86, 3.13, 9.34], [-2.59, 5.39, 10.12], [-2.59, 0.34, 10.62], [-2.59, 2.8, 11.37], [-0.86, 7.08, 11.34], [-0.86, 4.62, 12.06], [-0.86, 1.12, 12.5], [-2.59, 7.44, 13.31], [-2.59, 3.95, 13.78], [-2.58, 1.48, 14.51], [-0.86, 5.76, 14.51], [-0.86, 8.23, 15.24], [-0.86, 3.16, 15.66], [-2.61, 5.47, 16.47], [-2.6, 0.35, 16.96], [-2.58, 2.81, 17.7], [-0.86, 7.13, 17.72], [-0.86, 4.64, 18.21], [-0.86, 1.03, 18.83], [-12.94, 7.59, 7.16], [-12.95, 3.92, 7.44], [-12.94, 1.46, 8.29], [-11.22, 5.75, 8.2], [-11.21, 8.21, 8.91], [-11.22, 3.13, 9.34], [-12.94, 5.39, 10.12], [-12.94, 0.34, 10.62], [-12.94, 2.8, 11.37], [-11.22, 7.08, 11.34], [-11.22, 4.62, 12.06], [-11.22, 1.12, 12.5], [-12.94, 7.44, 13.31], [-12.94, 3.95, 13.78], [-12.95, 1.48, 14.51], [-11.21, 5.75, 14.5], [-11.25, 8.21, 15.18], [-11.22, 3.18, 15.7], [-12.92, 5.47, 16.47], [-12.93, 0.35, 16.96], [-12.95, 2.81, 17.7], [-11.21, 7.1, 17.61], [-11.4, 4.65, 18.58], [-11.02, 1.03, 18.74], [-10.07, 5.01, 31.29], [-8.91, 7.14, 30.77], [-11.22, 7.15, 30.77], [-7.77, 5.01, 30.01], [-10.07, 6.36, 28.65], [-10.07, 3.66, 28.65], [-7.77, 5.0, 27.31], [-11.22, 7.14, 26.54], [-8.92, 7.14, 26.54], [-10.07, 5.0, 25.74], [-7.77, 6.36, 24.39], [-7.77, 3.72, 24.46], [-10.11, 5.05, 23.04], [-8.93, 7.14, 22.22], [-11.22, 7.13, 22.14], [-7.77, 5.04, 21.4], [-9.89, 6.57, 19.83], [-9.9, 3.71, 20.29], [-12.37, 0.73, 31.29], [-11.22, 2.86, 30.77], [-13.52, 2.87, 30.77], [-10.07, 0.72, 30.01], [-12.37, 2.08, 28.65], [-12.37, 7.94, 28.65], [-10.07, 0.72, 27.31], [-13.52, 2.86, 26.54], [-11.22, 2.86, 26.54], [-12.37, 0.72, 25.74], [-10.08, 2.03, 24.45], [-10.07, 7.91, 24.36], [-12.33, 0.67, 23.04], [-11.22, 2.87, 22.29], [-13.51, 2.85, 22.4], [-10.12, 0.75, 21.38], [-12.54, 2.04, 20.34], [-12.53, 7.59, 19.83], [-0.86, 5.01, 31.29], [-13.52, 7.14, 30.77], [-2.01, 7.15, 30.77], [-12.37, 5.01, 30.01], [-0.86, 6.36, 28.65], [-0.86, 3.66, 28.65], [-12.37, 5.0, 27.31], [-2.01, 7.14, 26.54], [-13.52, 7.14, 26.54], [-0.86, 5.0, 25.74], [-12.37, 6.37, 24.36], [-12.36, 3.7, 24.44], [-0.86, 5.01, 23.07], [-13.51, 7.13, 22.2], [-2.02, 7.13, 22.2], [-12.32, 4.96, 21.33], [-0.86, 6.14, 20.25], [-0.86, 3.51, 20.33], [-3.16, 0.73, 31.29], [-2.01, 2.86, 30.77], [-4.31, 2.87, 30.77], [-0.86, 0.72, 30.01], [-3.16, 2.08, 28.65], [-3.16, 7.94, 28.65], [-0.86, 0.72, 27.31], [-4.31, 2.86, 26.54], [-2.01, 2.86, 26.54], [-3.16, 0.72, 25.74], [-0.86, 2.01, 24.45], [-0.86, 7.92, 24.39], [-3.2, 0.67, 23.04], [-2.02, 2.85, 22.4], [-4.31, 2.87, 22.29], [-0.86, 0.69, 21.47], [-2.99, 2.04, 20.34], [-3.01, 7.59, 19.83], [-5.47, 5.01, 31.29], [-4.31, 7.14, 30.77], [-6.61, 7.15, 30.77], [-3.16, 5.01, 30.01], [-5.46, 6.36, 28.65], [-5.46, 3.66, 28.65], [-3.16, 5.0, 27.31], [-6.62, 7.14, 26.54], [-4.31, 7.14, 26.54], [-5.46, 5.0, 25.74], [-3.16, 6.37, 24.36], [-3.17, 3.7, 24.44], [-5.42, 5.05, 23.04], [-4.31, 7.13, 22.14], [-6.61, 7.14, 22.22], [-3.21, 4.96, 21.33], [-5.64, 6.57, 19.82], [-5.63, 3.71, 20.29], [-7.77, 0.73, 31.29], [-6.61, 2.86, 30.77], [-8.92, 2.87, 30.77], [-5.47, 0.72, 30.01], [-7.77, 2.08, 28.65], [-7.76, 7.94, 28.65], [-5.46, 0.72, 27.31], [-8.92, 2.86, 26.54], [-6.62, 2.86, 26.54], [-7.77, 0.72, 25.74], [-5.46, 2.03, 24.45], [-5.46, 7.91, 24.36], [-7.77, 0.72, 23.07], [-6.6, 2.89, 22.41], [-8.93, 2.89, 22.41], [-5.42, 0.75, 21.38], [-7.77, 2.21, 20.42], [-7.77, 8.07, 20.27]], "largest_force_eV_per_A": 0.019}, "run_times": ["structure search with the learned potential PET-MAD and D3 (204 atoms): 360 s on 16 vCPUs (AMD EPYC).", "r²SCAN+rVV10 relaxation of a slab in our DFT code, 5 runs (96 to 204 atoms): 107 to 957 s each on 16 vCPUs (Intel Xeon).", "r²SCAN+rVV10 single point of a slab in our DFT code, 5 runs (96 to 204 atoms): 82 to 700 s each on 16 vCPUs (Intel Xeon)."]}